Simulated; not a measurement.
{"formula": "SmH3", "space_group": "P-3c1", "property": "effective masses", "method": {"name": "r²SCAN without spin–orbit coupling or phonons, as the bare bands' conductivity masses, averaged over each edge's carriers at 300 K", "program": "Our DFT code and BoltzTraP2 26.3.1"}, "notes": ["A carrier's mass is the harmonic mean over directions.", "The distance to the next band is the least at one k-point, among the states within 0.1 eV of the edge.", "Real 4f levels, which are left out, can lie within the gap, and then take the place of a band edge.", "The remaining notes are on the crystal's structure and ground state.", "Sm is calculated as trivalent, with its 4f electrons held in the core, so their moment and levels are left out. Its PAW file is pslibrary's, regenerated with an added f projector that was set by agreement with VASP."], "caution": "Some of these results are doubtful; see the notes after them.", "structure": {"cell": {"a": 6.533, "c": 6.801}, "sites": [["Sm", "6f", 0.3371, 0, 0.25], ["H", "2a", 0, 0, 0.25], ["H", "4d", "1/3", "2/3", 0.1855], ["H", "12g", 0.0302, 0.3513, 0.9081]], "relaxed_in": "r²SCAN", "starting_structure": "a calculated one from the Materials Project"}, "values": {"electron_mass_mₑ": 0.46, "electron_masses_by_direction_mₑ": {"in the ab plane": 0.44, "along c": 0.5}, "electron_density_of_states_mass_mₑ": 0.45, "effective_density_of_conduction_states_at_300_K_per_cm3": 7.7e+18, "conduction_bottom_at": "Γ", "distance_to_the_next_conduction_band_eV": 1.2, "hole_mass_mₑ": 0.35, "hole_masses_by_direction_mₑ": {"in the ab plane": 0.37, "along c": 0.31}, "hole_density_of_states_mass_mₑ": 0.35, "effective_density_of_valence_states_at_300_K_per_cm3": 5.1e+18, "valence_top_at": "Γ", "distance_to_the_next_valence_band_eV": 1.51}, "ground_state": {"method": "r²SCAN", "program": "our DFT code", "energy_above_hull_meV_per_atom": 0, "magnetic_order_without_4f_moments": "none"}, "notes_on_the_results": {"notes": ["The gap of these bands, 0.14 eV, is well under HSE06's, 0.43, so their edges may be other states than the real ones, or have other shapes.", "The remaining notes are on the crystal's structure and ground state.", "In r²SCAN, a gap as narrow as this crystal's is often half the real one, or less."], "on_the_method": {"known_error": "These bands' gap is far from HSE06's, which our tests don't cover, and a light band's mass can then be off by a factor of two or more."}}, "run_times": {"this_property": ["Our DFT code, r²SCAN single point with band energies, 6 runs (24 atoms, 5×5×5 k-mesh): from 4 s (bands at 38 k-points) to 11 s (bands at 320 k-points) on 16 vCPUs (AMD EPYC), summing to 37 s.", "BoltzTraP2, band interpolation and Boltzmann transport (24 atoms, 2 bands, 152 irreducible k-points): 8 s on 4 vCPUs (Intel Xeon).", "Together these used 10 vCPU-minutes."]}}